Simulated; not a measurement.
{"formula": "CuMn5(PO4)6", "space_group": "P1", "property": "electric field gradients and quadrupole couplings", "method": {"name": "r²SCAN+U (U = 3 eV on Cu and 1.7 eV on Mn)", "program": "dft", "known_error": "In our tests on 74 crystals, none a known magnet or with a U, 83 quadrupole couplings lay typically 10% from the measured ones, but small ones can be far off, and in four salts with nearly degenerate d orbitals Fe's Mössbauer splittings were mostly 1.6 to 3 times too large."}, "notes": ["The gradients are for atoms at rest. Vzz is the tensor's principal value of largest size. A coupling is the size of eQVzz/h, for the isotope's tabulated quadrupole moment Q (Stone, IAEA, INDC(NDS)-0833, 2021). A site's number counts its element's sites in the structure's order.", "The gradients are those of the magnetic state, whose order, uneven filling of the orbitals or slight distortion can give a site a gradient or an asymmetry that the structure's symmetry forbids. Where it makes a site's atoms differ, the largest is given. An NQR line leaves out the hyperfine field of that order, which would split it.", "The remaining notes are on the crystal's structure and ground state.", "In our tests on ten oxides and oxychlorides of divalent Cu, the gap in r²SCAN with a U missed measured ones by 0.4 eV on average, and was from 1.0 too narrow to 0.4 too wide.", "r²SCAN+U can choose the wrong magnetic order, or give one to a crystal that really has none.", "Where Cu is beyond divalent, the gap and the moments can be false: r²SCAN with a U gave both to LaCuO₃, whose films are paramagnetic metals (Wang et al., arXiv:2504.07369, 2025).", "With a U, an order of the d orbitals can distort a crystal far more than it really does."], "caution": "Some of these results are doubtful; see the notes after them.", "values": {"sites": {"Cu": {"Vzz_1e21_V_per_m2": 29.0, "asymmetry": 0.07, "Vzz_axis": "towards a neighbouring O", "isotope": "63Cu", "quadrupole_coupling_size_MHz": 154, "highest_NQR_line_MHz": 77.2}, "Mn1": {"Vzz_1e21_V_per_m2": -1.12, "asymmetry": 0.65, "isotope": "55Mn", "quadrupole_coupling_size_MHz": 8.91, "highest_NQR_line_MHz": 2.5}, "Mn2": {"Vzz_1e21_V_per_m2": -1.27, "asymmetry": 0.58, "isotope": "55Mn", "quadrupole_coupling_size_MHz": 10.1, "highest_NQR_line_MHz": 2.88}, "Mn3": {"Vzz_1e21_V_per_m2": -5.19, "asymmetry": 0.29, "isotope": "55Mn", "quadrupole_coupling_size_MHz": 41.4, "highest_NQR_line_MHz": 12.2}, "Mn4": {"Vzz_1e21_V_per_m2": -3.61, "asymmetry": 0.64, "isotope": "55Mn", "quadrupole_coupling_size_MHz": 28.8, "highest_NQR_line_MHz": 8.08}, "Mn5": {"Vzz_1e21_V_per_m2": 1.73, "asymmetry": 0.77, "isotope": "55Mn", "quadrupole_coupling_size_MHz": 13.8, "highest_NQR_line_MHz": 3.8}, "P1": {"Vzz_1e21_V_per_m2": -3.47, "asymmetry": 0.16}, "P2": {"Vzz_1e21_V_per_m2": -1.88, "asymmetry": 0.12}, "P3": {"Vzz_1e21_V_per_m2": -2.69, "asymmetry": 0.09}, "P4": {"Vzz_1e21_V_per_m2": -3.69, "asymmetry": 0.2}, "P5": {"Vzz_1e21_V_per_m2": -2.77, "asymmetry": 0.1}, "P6": {"Vzz_1e21_V_per_m2": -2.76, "asymmetry": 0.17}, "O1": {"Vzz_1e21_V_per_m2": 9.65, "asymmetry": 0.68, "isotope": "17O", "quadrupole_coupling_size_MHz": 5.97, "highest_NQR_line_MHz": 1.66}, "O2": {"Vzz_1e21_V_per_m2": 8.71, "asymmetry": 0.24, "isotope": "17O", "quadrupole_coupling_size_MHz": 5.39, "highest_NQR_line_MHz": 1.6}, "O3": {"Vzz_1e21_V_per_m2": 10.4, "asymmetry": 0.8, "isotope": "17O", "quadrupole_coupling_size_MHz": 6.42, "highest_NQR_line_MHz": 1.75}, "O4": {"Vzz_1e21_V_per_m2": 12.1, "asymmetry": 0.28, "isotope": "17O", "quadrupole_coupling_size_MHz": 7.5, "highest_NQR_line_MHz": 2.22}, "O5": {"Vzz_1e21_V_per_m2": 12.4, "asymmetry": 0.31, "isotope": "17O", "quadrupole_coupling_size_MHz": 7.67, "highest_NQR_line_MHz": 2.26}, "O6": {"Vzz_1e21_V_per_m2": 12.7, "asymmetry": 0.2, "isotope": "17O", "quadrupole_coupling_size_MHz": 7.84, "highest_NQR_line_MHz": 2.33}, "O7": {"Vzz_1e21_V_per_m2": 12.1, "asymmetry": 0.19, "isotope": "17O", "quadrupole_coupling_size_MHz": 7.5, "highest_NQR_line_MHz": 2.23}, "O8": {"Vzz_1e21_V_per_m2": 8.68, "asymmetry": 0.26, "isotope": "17O", "quadrupole_coupling_size_MHz": 5.38, "highest_NQR_line_MHz": 1.59}, "O9": {"Vzz_1e21_V_per_m2": 12.6, "asymmetry": 0.18, "isotope": "17O", "quadrupole_coupling_size_MHz": 7.8, "highest_NQR_line_MHz": 2.32}, "O10": {"Vzz_1e21_V_per_m2": 12.3, "asymmetry": 0.29, "isotope": "17O", "quadrupole_coupling_size_MHz": 7.59, "highest_NQR_line_MHz": 2.24}, "O11": {"Vzz_1e21_V_per_m2": -10.8, "asymmetry": 0.94, "isotope": "17O", "quadrupole_coupling_size_MHz": 6.7, "highest_NQR_line_MHz": 1.79}, "O12": {"Vzz_1e21_V_per_m2": -10.1, "asymmetry": 0.96, "isotope": "17O", "quadrupole_coupling_size_MHz": 6.23, "highest_NQR_line_MHz": 1.66}, "O13": {"Vzz_1e21_V_per_m2": 13.0, "asymmetry": 0.15, "isotope": "17O", "quadrupole_coupling_size_MHz": 8.04, "highest_NQR_line_MHz": 2.4}, "O14": {"Vzz_1e21_V_per_m2": -10.5, "asymmetry": 0.87, "isotope": "17O", "quadrupole_coupling_size_MHz": 6.52, "highest_NQR_line_MHz": 1.76}, "O15": {"Vzz_1e21_V_per_m2": 11.8, "asymmetry": 0.38, "isotope": "17O", "quadrupole_coupling_size_MHz": 7.3, "highest_NQR_line_MHz": 2.13}, "O16": {"Vzz_1e21_V_per_m2": -10.7, "asymmetry": 0.92, "isotope": "17O", "quadrupole_coupling_size_MHz": 6.63, "highest_NQR_line_MHz": 1.77}, "O17": {"Vzz_1e21_V_per_m2": 9.29, "asymmetry": 0.41, "isotope": "17O", "quadrupole_coupling_size_MHz": 5.75, "highest_NQR_line_MHz": 1.67}, "O18": {"Vzz_1e21_V_per_m2": 10.5, "asymmetry": 0.89, "isotope": "17O", "quadrupole_coupling_size_MHz": 6.52, "highest_NQR_line_MHz": 1.75}, "O19": {"Vzz_1e21_V_per_m2": -10.9, "asymmetry": 0.85, "isotope": "17O", "quadrupole_coupling_size_MHz": 6.74, "highest_NQR_line_MHz": 1.83}, "O20": {"Vzz_1e21_V_per_m2": -10.6, "asymmetry": 0.9, "isotope": "17O", "quadrupole_coupling_size_MHz": 6.55, "highest_NQR_line_MHz": 1.76}, "O21": {"Vzz_1e21_V_per_m2": 10.6, "asymmetry": 0.87, "isotope": "17O", "quadrupole_coupling_size_MHz": 6.57, "highest_NQR_line_MHz": 1.77}, "O22": {"Vzz_1e21_V_per_m2": 11.8, "asymmetry": 0.25, "isotope": "17O", "quadrupole_coupling_size_MHz": 7.28, "highest_NQR_line_MHz": 2.16}, "O23": {"Vzz_1e21_V_per_m2": 9.41, "asymmetry": 0.37, "isotope": "17O", "quadrupole_coupling_size_MHz": 5.82, "highest_NQR_line_MHz": 1.7}, "O24": {"Vzz_1e21_V_per_m2": 10.1, "asymmetry": 0.22, "isotope": "17O", "quadrupole_coupling_size_MHz": 6.27, "highest_NQR_line_MHz": 1.86}}}, "structure": {"cell": {"a": 8.356, "b": 8.398, "c": 8.402, "alpha": 90.8, "beta": 119.77, "gamma": 119.09}, "sites": [["Cu", "1a", 0, 0, 0], ["Mn", "1a", 0.424, 0.6379, 0.2189], ["Mn", "1a", 0.4295, 0.1419, 0.7208], ["Mn", "1a", 0.7186, 0.0749, 0.3699], ["Mn", "1a", 0.7201, 0.5796, 0.8688], ["Mn", "1a", 0.9981, 0.5028, 0.5066], ["P", "1a", 0.2104, 0.3181, 0.8167], ["P", "1a", 0.2163, 0.8197, 0.9019], ["P", "1a", 0.4901, 0.8153, 0.6059], ["P", "1a", 0.5001, 0.3134, 0.4049], ["P", "1a", 0.9215, 0.8135, 0.3304], ["P", "1a", 0.9219, 0.3175, 0.111], ["O", "1a", 0.023, 0.8047, 0.8943], ["O", "1a", 0.0488, 0.1329, 0.8176], ["O", "1a", 0.0709, 0.3296, 0.6118], ["O", "1a", 0.1183, 0.6349, 0.7545], ["O", "1a", 0.1379, 0.0026, 0.4932], ["O", "1a", 0.1398, 0.5039, 0.1653], ["O", "1a", 0.2455, 0.6524, 0.5083], ["O", "1a", 0.307, 0.1251, 0.2469], ["O", "1a", 0.3396, 0.5015, 0.9859], ["O", "1a", 0.3589, 0.0035, 0.8753], ["O", "1a", 0.3864, 0.8305, 0.1073], ["O", "1a", 0.407, 0.3281, 0.8268], ["O", "1a", 0.511, 0.4946, 0.3633], ["O", "1a", 0.5149, 0.3321, 0.5984], ["O", "1a", 0.5315, 0.013, 0.6616], ["O", "1a", 0.539, 0.8266, 0.4479], ["O", "1a", 0.64, 0.7789, 0.7736], ["O", "1a", 0.7128, 0.3194, 0.4587], ["O", "1a", 0.73, 0.8321, 0.2961], ["O", "1a", 0.7425, 0.3294, 0.9311], ["O", "1a", 0.8709, 0.321, 0.2663], ["O", "1a", 0.8823, 0.6373, 0.3955], ["O", "1a", 0.9042, 0.78, 0.1441], ["O", "1a", 0.9084, 0.1348, 0.0789]], "relaxed_in": "r²SCAN+U (U = 3 eV on Cu and 1.7 eV on Mn)", "starting_structure": "a calculated one from the Materials Project"}, "ground_state": {"method": "r²SCAN+U", "program": "dft", "energy_above_hull_meV_per_atom": 72, "magnetic_order": "ferrimagnetic", "kind_of_order_is_decided_in_this_method": false}, "notes_on_the_results": {"notes": ["By Löwdin's projections, Cu's d orbitals hold 9.16 electrons, and dxy + dx²−y² − (dxz + dyz)/2 − dz² is +0.77, with z along the axis of Vzz. These counts move charge from anions to cations, so they compare only between sites with like neighbours, and to about 0.03 electron. A positive imbalance makes Vzz more positive, but uneven p orbitals, which aren't counted, often outweigh it.", "Where the asymmetry is near 1, Vzz's sign and axis say little.", "The remaining notes are on the crystal's structure and ground state.", "The crystal's relaxation moved far from the starting structure.", "The crystal's relaxation began in space group R3 with 36 atoms in the primitive cell, and didn't keep that symmetry.", "The magnetic order is undecided, since the lowest states are too close to rank with confidence.", "The electrons with a U may settle in several states, and this is the lowest that a search found in this cell."]}, "run_times": {"this_property": ["r²SCAN+U single point with electric field gradients (36 atoms, 144 k-points, spin-polarised): 5.9 min on 16 vCPUs (Intel Xeon).", "r²SCAN+U single point (36 atoms, 144 k-points, spin-polarised): 5.0 min on 16 vCPUs (AMD EPYC).", "Together these used 2.9 vCPU-hours."]}}